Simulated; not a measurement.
{"series": "Ions by the loss of H from SnHEtₙ, in the gas", "what_changes": "the number of Et ligands, n", "about": "These values are gathered from the members' own records, and the series may have further members that aren't given here. A pair of members is compared in the methods that have both. The methods disagree on it if two put it in opposite orders, each by more than any stated margin, and it's otherwise too close to tell if one is within that margin. Signs are counted likewise. A percentage is null where the mean size is within the margin. Agreement between methods doesn't show that they're right.", "quantities": [{"quantity": "the threshold at 0 K of dissociative attachment, with the electron on what is lost, in eV", "methods_and_checks": ["A threshold is the least energy that an electron has to bring for the parts at rest, with no barrier or resonance calculated, and a negative one means that the step gives out energy. Single points in PySCF, in a triple-zeta basis with diffuse functions (quadruple zeta for CCSD(T)), on ωB97X-D3(BJ) structures, with a shared spin–orbit shift and, unless the value is vertical, zero-point energy. A member may never have been made. Each ion has the lowest form that any start reached. Other isomers weren't searched for, and may lie lower. Thresholds of attachment aren't checked against measurements."], "members": [{"member": "e⁻ + SnH → Sn + H⁻", "note": "One determinant may give only part of the spin–orbit lowering of the free Sn, so thresholds that produce it may be too high.", "ωB97M-V": 1.79, "PBE0-D3(BJ)": 1.88, "r²SCAN-D4": 1.85, "B2GP-PLYP-D3(BJ)": 1.94, "CCSD(T)": 1.79}, {"member": "e⁻ + SnHEt → SnEt + H⁻", "ωB97M-V": 1.85, "PBE0-D3(BJ)": 1.93, "r²SCAN-D4": 1.87, "B2GP-PLYP-D3(BJ)": 2.01, "CCSD(T)": 1.89}, {"member": "e⁻ + SnHEt2 → SnEt2 + H⁻", "ωB97M-V": 1.23, "PBE0-D3(BJ)": 1.39, "r²SCAN-D4": 1.41, "B2GP-PLYP-D3(BJ)": 1.37, "CCSD(T)": 1.25}, {"member": "e⁻ + SnHEt3 → SnEt3 + H⁻", "ωB97M-V": 2.45, "PBE0-D3(BJ)": 2.5, "r²SCAN-D4": 2.39, "B2GP-PLYP-D3(BJ)": 2.62, "CCSD(T)": 2.51}], "agreement": {"margin": 0.05, "all methods": {"on_each_member's_sign": {"agree": 4, "disagree": 0}, "on_each_pair's_order": {"agree": 5, "disagree": 0, "too_close_to_tell": 1}}, "PBE0-D3(BJ) against ωB97M-V": {"on_each_member's_sign": {"agree": 4, "disagree": 0}, "on_each_pair's_order": {"agree": 5, "disagree": 0, "too_close_to_tell": 1}, "mean_difference": 0.095, "mean_absolute_difference_as_percent_of_the_mean_size": 5.2, "mean_absolute_difference_in_changes_between_members_as_percent_of_their_mean_size": 9.1}, "r²SCAN-D4 against ωB97M-V": {"on_each_member's_sign": {"agree": 4, "disagree": 0}, "on_each_pair's_order": {"agree": 5, "disagree": 0, "too_close_to_tell": 1}, "mean_difference": 0.05, "mean_absolute_difference_as_percent_of_the_mean_size": 4.4, "mean_absolute_difference_in_changes_between_members_as_percent_of_their_mean_size": 20.4}, "B2GP-PLYP-D3(BJ) against ωB97M-V": {"on_each_member's_sign": {"agree": 4, "disagree": 0}, "on_each_pair's_order": {"agree": 6, "disagree": 0}, "mean_difference": 0.155, "mean_absolute_difference_as_percent_of_the_mean_size": 8.5, "mean_absolute_difference_in_changes_between_members_as_percent_of_their_mean_size": 2.7}, "CCSD(T) against ωB97M-V": {"on_each_member's_sign": {"agree": 4, "disagree": 0}, "on_each_pair's_order": {"agree": 6, "disagree": 0}, "mean_difference": 0.03, "mean_absolute_difference_as_percent_of_the_mean_size": 1.6, "mean_absolute_difference_in_changes_between_members_as_percent_of_their_mean_size": 5.4}}}, {"quantity": "the threshold at 0 K of dissociative ionisation, in eV", "methods_and_checks": ["A threshold is the least energy that an electron has to bring for the parts at rest, with no barrier or resonance calculated, and a negative one means that the step gives out energy. Single points in PySCF, in a triple-zeta basis with diffuse functions (quadruple zeta for CCSD(T)), on ωB97X-D3(BJ) structures, with a shared spin–orbit shift and, unless the value is vertical, zero-point energy. A member may never have been made. Each ion has the lowest form that any start reached. Other isomers weren't searched for, and may lie lower. The check that follows covers only the members that are marked as within it. On 16 measured thresholds of dissociative ionisation (of halomethanes, three hydrides and three carbonyls), ωB97M-V is off by a mean of 0.25 eV (2.1%), which passes the limit of 3% that was set beforehand, as do its trends."], "members": [{"member": "e⁻ + SnH → Sn⁺ + H + 2 e⁻", "ωB97M-V": 9.59, "PBE0-D3(BJ)": 9.62, "r²SCAN-D4": 9.78, "B2GP-PLYP-D3(BJ)": 9.51, "CCSD(T)": 9.65}, {"member": "e⁻ + SnHEt → SnEt⁺ + H + 2 e⁻", "ωB97M-V": 9.27, "PBE0-D3(BJ)": 9.21, "r²SCAN-D4": 9.33, "B2GP-PLYP-D3(BJ)": 9.16, "CCSD(T)": 9.32}, {"member": "e⁻ + SnHEt2 → SnEt2⁺ + H + 2 e⁻", "ωB97M-V": 9.37, "PBE0-D3(BJ)": 9.22, "r²SCAN-D4": 9.31, "B2GP-PLYP-D3(BJ)": 9.23, "CCSD(T)": 9.44}, {"member": "e⁻ + SnHEt3 → SnEt3⁺ + H + 2 e⁻", "ωB97M-V": 9.32, "PBE0-D3(BJ)": 9.16, "r²SCAN-D4": 9.25, "B2GP-PLYP-D3(BJ)": 9.21, "CCSD(T)": 9.39}], "agreement": {"margin": 0.05, "all methods": {"on_each_member's_sign": {"agree": 4, "disagree": 0}, "on_each_pair's_order": {"agree": 3, "disagree": 1, "too_close_to_tell": 2}}, "PBE0-D3(BJ) against ωB97M-V": {"on_each_member's_sign": {"agree": 4, "disagree": 0}, "on_each_pair's_order": {"agree": 3, "disagree": 0, "too_close_to_tell": 3}, "mean_difference": -0.085, "mean_absolute_difference_as_percent_of_the_mean_size": 1.1, "mean_absolute_difference_in_changes_between_members_as_percent_of_their_mean_size": 65.3}, "r²SCAN-D4 against ωB97M-V": {"on_each_member's_sign": {"agree": 4, "disagree": 0}, "on_each_pair's_order": {"agree": 3, "disagree": 0, "too_close_to_tell": 3}, "mean_difference": 0.03, "mean_absolute_difference_as_percent_of_the_mean_size": 1.0, "mean_absolute_difference_in_changes_between_members_as_percent_of_their_mean_size": 89.1}, "B2GP-PLYP-D3(BJ) against ωB97M-V": {"on_each_member's_sign": {"agree": 4, "disagree": 0}, "on_each_pair's_order": {"agree": 4, "disagree": 0, "too_close_to_tell": 2}, "mean_difference": -0.11, "mean_absolute_difference_as_percent_of_the_mean_size": 1.2, "mean_absolute_difference_in_changes_between_members_as_percent_of_their_mean_size": 17.8}, "CCSD(T) against ωB97M-V": {"on_each_member's_sign": {"agree": 4, "disagree": 0}, "on_each_pair's_order": {"agree": 4, "disagree": 0, "too_close_to_tell": 2}, "mean_difference": 0.0625, "mean_absolute_difference_as_percent_of_the_mean_size": 0.7, "mean_absolute_difference_in_changes_between_members_as_percent_of_their_mean_size": 6.9}}}, {"quantity": "the threshold at 0 K of dissociative attachment, with the electron on what remains, in eV", "methods_and_checks": ["A threshold is the least energy that an electron has to bring for the parts at rest, with no barrier or resonance calculated, and a negative one means that the step gives out energy. Single points in PySCF, in a triple-zeta basis with diffuse functions (quadruple zeta for CCSD(T)), on ωB97X-D3(BJ) structures, with a shared spin–orbit shift and, unless the value is vertical, zero-point energy. A member may never have been made. Each ion has the lowest form that any start reached. Other isomers weren't searched for, and may lie lower. Thresholds of attachment aren't checked against measurements."], "members": [{"member": "e⁻ + SnH → Sn⁻ + H", "ωB97M-V": 1.44, "PBE0-D3(BJ)": 1.22, "r²SCAN-D4": 1.17, "B2GP-PLYP-D3(BJ)": 1.33, "CCSD(T)": 1.28}, {"member": "e⁻ + SnHEt → SnEt⁻ + H", "ωB97M-V": 1.74, "PBE0-D3(BJ)": 1.52, "r²SCAN-D4": 1.44, "B2GP-PLYP-D3(BJ)": 1.63, "CCSD(T)": 1.63}, {"member": "e⁻ + SnHEt2 → SnEt2⁻ + H", "ωB97M-V": 1.2, "PBE0-D3(BJ)": 1.12, "r²SCAN-D4": 1.11, "B2GP-PLYP-D3(BJ)": 1.08, "CCSD(T)": 1.11}, {"member": "e⁻ + SnHEt3 → SnEt3⁻ + H", "ωB97M-V": 1.6, "PBE0-D3(BJ)": 1.57, "r²SCAN-D4": 1.51, "B2GP-PLYP-D3(BJ)": 1.53, "CCSD(T)": 1.55}], "agreement": {"margin": 0.05, "all methods": {"on_each_member's_sign": {"agree": 4, "disagree": 0}, "on_each_pair's_order": {"agree": 5, "disagree": 1}}, "PBE0-D3(BJ) against ωB97M-V": {"on_each_member's_sign": {"agree": 4, "disagree": 0}, "on_each_pair's_order": {"agree": 5, "disagree": 0, "too_close_to_tell": 1}, "mean_difference": -0.137, "mean_absolute_difference_as_percent_of_the_mean_size": 9.2, "mean_absolute_difference_in_changes_between_members_as_percent_of_their_mean_size": 39.9}, "r²SCAN-D4 against ωB97M-V": {"on_each_member's_sign": {"agree": 4, "disagree": 0}, "on_each_pair's_order": {"agree": 5, "disagree": 1}, "mean_difference": -0.188, "mean_absolute_difference_as_percent_of_the_mean_size": 12.5, "mean_absolute_difference_in_changes_between_members_as_percent_of_their_mean_size": 45.5}, "B2GP-PLYP-D3(BJ) against ωB97M-V": {"on_each_member's_sign": {"agree": 4, "disagree": 0}, "on_each_pair's_order": {"agree": 6, "disagree": 0}, "mean_difference": -0.102, "mean_absolute_difference_as_percent_of_the_mean_size": 6.9, "mean_absolute_difference_in_changes_between_members_as_percent_of_their_mean_size": 8.4}, "CCSD(T) against ωB97M-V": {"on_each_member's_sign": {"agree": 4, "disagree": 0}, "on_each_pair's_order": {"agree": 6, "disagree": 0}, "mean_difference": -0.102, "mean_absolute_difference_as_percent_of_the_mean_size": 6.9, "mean_absolute_difference_in_changes_between_members_as_percent_of_their_mean_size": 19.7}}}]}